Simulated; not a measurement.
{"formula": "ScI3", "space_group": "R-3", "property": "point defect", "of": {"defect": "Se on I's site"}, "method": {"name": "HSE06 supercell at one k-point, with the atoms held where r²SCAN+rVV10 left them after a search in PBEsol, and corrected for its size", "program": "VASP 6.6.1, with our DFT code for the band gap and the permittivities, and pydefect 0.10.1 for the correction"}, "notes": ["Charges from +1 to −1 were calculated, in a supercell of 48 atoms whose images lie 12.9 Å apart. There, at one mean-value k-point, away from Γ, VASP relaxed ten defect structures with PBEsol, and then, with r²SCAN+rVV10, the best at each charge that the defect held. A relaxation stops, often at its first step in the second functional, once it is predicted to gain under 4 meV more in the first or 8 meV in the second, and that gain is counted. One that runs out of steps may have up to 50 meV left. The size correction (after Kumagai and Oba) uses a static permittivity of 5.0 to 10.1 by axis.", "Only the nearest neighbours are listed, so longer bonds may be left out.", "The remaining notes are on the crystal's structure and ground state.", "The gap of a halide in r²SCAN+rVV10 is typically 25 to 35% too narrow, by our tests.", "With spin–orbit coupling a gap in r²SCAN+rVV10 is usually too narrow, so it needn't be nearer the real one than the gap without."], "caution": "Some of these results are doubtful; see the notes after them.", "values": {"host_band_gap_eV": 3.04, "stable_charges": [1, 0, -1], "transition_levels": [{"charges": "+1/0", "above_valence_band_eV": 0.67, "below_conduction_band_eV": 2.37}, {"charges": "0/-1", "above_valence_band_eV": 0.99, "below_conduction_band_eV": 2.05}]}, "structure": {"cell": {"a": 7.173, "c": 20.402}, "sites": [["Sc", "6c", 0, 0, 0.1664], ["I", "18f", 0.0007, 0.3459, 0.4182]], "relaxed_in": "r²SCAN+rVV10", "starting_structure": "a calculated one from the Materials Cloud three-dimensional crystals database, as copied in the data set Massive Atomic Diversity"}, "ground_state": {"method": "r²SCAN+rVV10", "program": "our DFT code", "energy_above_hull_meV_per_atom": 0, "magnetic_order": "none"}, "notes_on_the_results": {"notes": ["VASP then ran HSE06 on three of the defect's structures and on the perfect cell, with the atoms held. Those are the states that were stable in r²SCAN or might become so, and the hybrid hasn't tested any other charge. The valence-band top is the perfect cell's highest level, moved by r²SCAN's step from its k-point to the true top, and the gap of 3.0 eV is HSE06's by our DFT code. These values leave out spin–orbit coupling, which narrows the ground state's gap by 0.35 eV.", "As the Fermi level rises through the gap, the defect's charge goes from +1 to 0, then −1. (+1/0) lies 0.67 eV above the valence-band top and 2.37 eV below the conduction-band bottom. (0/−1) lies 0.99 eV above the valence-band top and 2.05 eV below the conduction-band bottom.", "Counting from the valence-band top, the study from r²SCAN+rVV10's energies, in the same gap, has (+1/0) at 0.49 eV; (0/−1) at 0.89 eV.", "At a charge of −1, it has 2 Sc at 2.51 Å, where I had 2 Sc at 2.88 Å. At a charge of 0, with one unpaired electron and 76% of the atoms' spin on one Se, it has 2 Sc at 2.66 Å, where I had 2 Sc at 2.88 Å, and lies 0.3 Å off the site. At a charge of +1, it has 1 I at 2.57 Å and 2 Sc at 2.72 to 2.86 Å, where I had 2 Sc at 2.88 Å, and lies 0.9 Å off the site, and one I atom has moved 0.8 Å towards the defect's site.", "HSE06 often makes so wide a gap too narrow, by a few tenths of an eV or, in the widest, by over 2 eV, so levels may lie further from one edge or both than is given, and one just inside the true gap may be missed."], "on_the_method": {"known_error": "Only two deep acceptors' levels were checked, which were 0.06 and 0.13 eV deeper than measured."}}, "run_times": {"this_property": ["Our DFT code, r²SCAN single point, 2 runs (8 atoms): 8 s (50 k-points) and 11 s (162 k-points) on 4 vCPUs (AMD EPYC).", "Our DFT code, r²SCAN single point with band energies, 3 runs (8 atoms, 50 k-points): from 12 s (bands at 19 k-points) to 16 s (bands at 41 k-points) on 4 vCPUs (AMD EPYC), summing to 41 s.", "Our DFT code, HSE06 single point with band energies (8 atoms, 50 k-points, bands at 3 k-points): 2.4 min on 16 vCPUs (Intel Xeon).", "Our DFT code, r²SCAN single point with band energies (8 atoms, 4×4×4 k-mesh, bands at 4 k-points): 8 s on 4 vCPUs (Intel Xeon).", "Our DFT code, r²SCAN DFPT Γ-point phonons, permittivity and Born charges with their ground state (8 atoms, 4×4×4 k-mesh, further k-points of its own for the field's response): 45 s on 16 vCPUs (Intel Xeon).", "pydefect, finite-size charge corrections, 11 runs: 1 to 4 s each on 4 vCPUs (AMD EPYC), summing to 30 s.", "Its runs, timed or not, include those on the perfect crystal, and the semilocal search for the defect's structures."]}}